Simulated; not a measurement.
{"formula": "Sc2Mo4Si5", "space_group": "Ibam", "property": "optical response and colour of a metal", "method": {"name": "r²SCAN", "program": "dft", "known_error": "In our tests on 21 metals, its reflectance near 633 nm missed the measured one by 4 percentage points in the median, but by 19 to 28 in copper, TiN and AuAl₂, and in an earlier test by 38 in VN."}, "notes": ["The spectrum is that of independent particles, without local fields or spin–orbit coupling. The free electrons' damping isn't calculated, but taken as 0.1 eV. The transitions between bands are smeared by 0.1 eV, and their lifetimes, which would smooth peaks and dips, are left out.", "A reflectance is a flat surface's at normal incidence, and the colour is that of its mirror reflection in daylight. They and ε are means over polarisations. The film is free-standing and has that mean ε, and the sunlight is AM1.5G. The sphere is far smaller than the wavelength, and a value for a range is a mean over photon energy.", "The lowest plasmon is taken as the first energy at which ε₁ rises through zero with an ε₂ under 2, or under 5 if that zero is sharp. The strongest peak of energy loss can lie far higher. Over 8 eV ε₁ often grazes zero, so the plasmon can be many eV wide, and another zero could have counted. Its energy hasn't been tested against measurement."], "values": {"unscreened_plasma_energy_of_free_electrons_eV": 2.38, "least_unscreened_plasma_energy_over_polarisations_eV": 1.59, "polarisation_of_plasmon_and_onset": "along c", "lowest_plasmon_eV": 19.9, "interband_onset_eV": null, "reflectance_percent": {"450 nm": 51, "550 nm": 52, "633 nm": 52, "650 nm": 51}, "permittivity_at_633_nm": {"ε1": 12, "ε2": 25}, "interband_ε2": {"0.5 eV": 30, "0.75 eV": 25, "1 eV": 25, "1.25 eV": 24, "1.5 eV": 25, "2 eV": 25, "3 eV": 19, "5 eV": 11}, "colour_CIELAB": {"L*": 77, "a*": 1, "b*": 1, "C*": 1}, "sunlight_absorbed_by_an_opaque_piece_percent": 48, "daylight_through_a_10_nm_film_percent": 19, "width_of_hyperbolic_range_eV": 0.0, "absorption_of_a_small_sphere_in_water_um2_per_um3": {"400 to 700 nm": 10, "700 to 1350 nm": 4.0}, "mean_interband_ε2_from_800_to_2500_nm": 25}, "structure": {"cell": {"a": 7.825, "b": 16.678, "c": 5.116}, "sites": [["Sc", "8j", 0.1201, 0.1422, 0], ["Mo", "8g", 0, 0.3092, 0.25], ["Mo", "8j", 0.2468, 0.4381, 0], ["Si", "4a", 0, 0, 0.25], ["Si", "8j", 0.0786, 0.5623, 0], ["Si", "8j", 0.2044, 0.7897, 0]], "relaxed_in": "r²SCAN", "starting_structure": "a guess, made by putting other elements into another crystal's structure, and relaxing or resizing it with learned potentials"}, "ground_state": {"method": "r²SCAN", "program": "dft", "energy_above_hull_meV_per_atom": 33, "magnetic_order": "none"}, "notes_on_the_results": {"notes": ["The free electrons' plasma energy is 2.38 eV (2.0 along a, 1.6 along b and 3.2 along c). The plasmon is given for light polarised along c, where the crystal conducts best. That polarisation's ε₁ first rises through zero at 0.69 eV, but with an ε₂ of 28 that is too damped to count as a plasmon. The lowest zero that is sharp, or has little loss, is the plasmon at 19.90 eV.", "For light polarised along c, the ε₂ of the transitions between bands is already over 1 at 0.3 eV, the lowest energy that is looked at, so no onset is given. A clear window, in which it stays under 1 just above the plasmon, is looked for only where the plasmon lies under 5 eV.", "At 633 nm, by axis, ε is 9.8 + 33i along a, 13 + 24i along b and 12 + 17i along c. Depending on the polarisation, it reflects 58% along a, 51% along b and 46% along c, a contrast of 12 points.", "The absorption of a small sphere of it in water has no strong, clear peak between 0.5 and 5 eV, but rises to 41 μm² per μm³ by 5 eV. The sphere's plasmon needs ε₁ near −3.5 and a small ε₂.", "From 5.73 eV to 7.18 eV, ε₁ is negative for one polarisation and positive for another, and that is the widest of several such stretches. But to count as hyperbolic it has to be larger in size than ε₂ in both, and no such range is 0.05 eV wide. Within that stretch it comes nearest at 6.16 eV, where ε is −1.3 + 9.2i along a, 1.4 + 10i along b and −0.28 + 11i along c."]}, "run_times": {"this_property": ["r²SCAN single point with independent-particle optics (22 atoms, 200 k-points, 100-point k-mesh for the optics, 261 bands, k·p interpolation between the k-points): 64 s on 16 vCPUs (Intel Xeon)."]}}